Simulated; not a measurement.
{"material": "amorphous SiO₂/largely crystalline HfO₂ with an oxide layer of 50% Pr and 50% Zr", "family": "dipole layers between amorphous silica and largely crystalline hafnia", "design": {"dopant": "Zr", "codopant": "Pr", "share": 50}, "added_cations_1e14_per_cm2": {"Pr": 3.63, "Zr": 3.63}, "method": "Learned potentials made this structure. NEP89 quenched the two films, and PET-MAD relaxed them, and then, with every mass set to 25 u, melted the middle of the stack at 5000 K, held it at 3200 K for 4.5 ps, cooled it to 1400 K in 9 ps and then to 100 K, and relaxed it. r²SCAN in our DFT code at 500 eV (PAW, Γ point, dipole correction) then relaxed it for up to 12 steps, towards 0.12 eV/Å. Atoms tagged 0 stayed where the potentials put them, and those tagged 2 moved as one body. The undoped stacks' and crystalline oxides' values were calculated beforehand in our DFT code, with the same PAW files. A threshold shift is the vacuum step of a blank, which is the same stack with a layer of HfO₂, less this stack's. The learned potential is poor for open 4f shells, so it melted La in place of Pr, and only the DFT relaxation tells the two apart. There Pr is trivalent, with its 4f electrons held in the core, so their levels are left out of the gap.", "check_against_measurements": "This method missed its check: for six elements, differences between mean shifts were 0.32 V off, where 0.25 was allowed and predicting no change gives 0.44. That supports a large change's direction, and not its size. The other quantities are unchecked. No measured shift was compared for Pr. No measured shift was compared for Zr.", "limits": "There is no silicon channel, gate metal or fixed charge, and the layer was put at the interface by hand. The potentials have no explicit long-range electrostatics. PET-MAD's energies favour large dipoles more than r²SCAN's do, so it probably exaggerates differences between layers. The slab's free faces can set its gap. The melt's height is fixed by an assumed volume for each oxide, which the added thickness mostly repeats.", "note": "This is one small glass. Its step scatters from glass to glass by 0.6 to 1.2 V, depending on the layer, so only the mean of many is a prediction. A state's shares are as our DFT code divides it among the atoms, and another division would give other shares.", "caution": "Some of these results are doubtful; see the notes after them.", "zero_of_the_shifts": "The blank only adds HfO₂ to HfO₂, which should shift nothing, yet its vacuum step lies 0.26 ± 0.05 V from that of the stack with no layer, for an unknown cause. So the zero of these shifts is unsure by about that much, and those from the blank were mostly more negative than the measured ones.", "threshold_shift_of_all_cells_V": {"mean": -0.477, "standard_error": 0.066, "cells": 127, "mean_from_the_stack_with_no_layer": -0.214}, "r2SCAN": {"vacuum_step_hafnia_less_silica_eV": -2.343, "slab_gap_eV": 3.94, "highest_filled_state_shares": {"Si": 0.04, "O": 0.95, "Hf": 0.0, "Zr": 0.0, "Pr": 0.01}, "lowest_empty_state_shares": {"Si": 0.0, "O": 0.39, "Hf": 0.61, "Zr": 0.0, "Pr": 0.0}, "threshold_shift_V": 0.87, "largest_force_left_eV_per_angstrom": 0.094, "dopants": {"Pr": {"effective_coordination_number": 5.07, "oxygen_bond_angstrom": 2.387, "share_of_its_oxygens_on_Si": 0.48, "share_of_its_oxygens_on_Hf": 0.33}, "Zr": {"effective_coordination_number": 4.24, "oxygen_bond_angstrom": 2.017, "share_of_its_oxygens_on_Si": 0.42, "share_of_its_oxygens_on_Hf": 0.42}}, "Si_O_Si_bridges": 41, "oxygens_on_one_Si": 14, "O_O_bonds": 0}, "structure_from_the_learned_potentials": {"cell_angstrom": [10.5, 10.5, 29.0], "elements": "Si Si O O O O O Si O O Si O O O Si O O O Si O O Si Si O O O O Si O O O O Si O Si O Si O Si O O O O O Si O Si Si Si O O Si Si O O O O O O Si O O O O O Si O Si Si O Si O O O O Hf O Hf Hf Hf O O O O O O Hf Hf Hf O O O Hf Hf Hf O O O O O Hf O O O O Hf Hf O O Hf O Hf O O O Hf Hf O O O Hf Hf O O Hf O Hf Hf O Hf O Hf O O O O O O O O O O O O Zr Zr Zr Pr Pr Pr O O O Zr O O O O O O Pr O O O O O", "tags": "0001110101000000110010010001101100011110110111111000000001011011000101102221221221121121121221121121222211112222121212121211112221221111111122221111111111111111111111", "positions_angstrom": [[7.484, 8.54, 6.073], [7.099, 0.85, 6.062], [1.597, 6.34, 5.731], [1.161, 4.325, 12.897], [4.594, 4.439, 11.556], [8.551, 9.06, 11.689], [4.735, 9.194, 8.74], [7.128, 6.638, 15.186], [6.748, 2.186, 5.195], [10.242, 0.642, 11.012], [2.865, 2.581, 6.198], [6.34, 3.605, 7.306], [8.898, 7.745, 6.12], [1.711, 3.65, 5.761], [1.023, 4.974, 6.372], [5.766, 0.5, 6.961], [9.941, 2.958, 15.64], [8.622, 1.696, 13.292], [5.43, 6.338, 5.836], [4.28, 2.982, 5.558], [4.231, 1.126, 10.951], [6.027, 9.98, 8.212], [9.657, 0.68, 7.892], [8.119, 2.15, 10.628], [5.428, 6.012, 7.452], [2.886, 7.628, 7.688], [1.308, 4.886, 7.974], [5.658, 4.568, 12.849], [8.707, 6.719, 10.184], [9.919, 5.189, 6.18], [6.445, 0.201, 9.606], [5.336, 0.033, 14.786], [6.574, 5.019, 8.088], [10.076, 2.051, 8.686], [5.82, 3.424, 5.765], [1.966, 3.188, 10.126], [5.513, 0.209, 10.963], [4.56, 6.86, 10.582], [0.19, 4.824, 11.711], [6.456, 7.503, 5.407], [2.845, 8.718, 10.209], [0.643, 5.83, 10.524], [7.07, 8.876, 7.621], [9.408, 5.487, 12.484], [4.73, 5.326, 10.188], [6.253, 4.989, 9.662], [7.536, 2.08, 12.147], [3.922, 8.16, 11.344], [9.619, 9.666, 10.567], [3.097, 2.569, 7.797], [2.08, 8.963, 5.601], [1.762, 10.338, 6.432], [2.645, 7.499, 6.083], [8.332, 1.097, 7.081], [2.472, 10.2, 7.876], [7.482, 9.965, 5.261], [10.321, 6.966, 8.131], [0.167, 8.432, 10.35], [4.007, 6.961, 5.394], [10.251, 6.976, 9.747], [4.173, 7.793, 18.141], [2.395, 1.121, 5.677], [9.233, 10.06, 9.006], [3.676, 4.826, 9.105], [0.201, 0.15, 6.761], [9.241, 6.435, 7.01], [7.943, 5.784, 7.701], [9.724, 2.056, 10.31], [3.154, 8.936, 8.609], [6.508, 5.166, 14.976], [2.433, 3.833, 8.749], [5.884, 4.93, 5.109], [5.645, 4.265, 21.875], [5.647, 7.766, 21.868], [8.172, 0.772, 22.069], [0.298, 7.77, 19.726], [8.169, 7.77, 22.066], [4.388, 0.765, 23.452], [5.634, 0.657, 19.743], [9.638, 4.268, 23.464], [2.918, 7.762, 22.059], [4.392, 6.059, 19.924], [6.524, 4.692, 17.927], [0.398, 0.778, 21.871], [3.426, 9.86, 16.589], [1.619, 5.998, 20.201], [4.39, 4.263, 23.458], [8.174, 9.546, 18.326], [2.932, 9.481, 18.502], [5.678, 2.517, 23.832], [6.482, 2.507, 20.124], [0.394, 4.266, 21.881], [9.638, 7.768, 23.453], [8.122, 6.042, 18.478], [0.272, 4.455, 19.728], [3.239, 2.511, 23.887], [8.667, 9.574, 16.218], [1.494, 0.694, 18.182], [0.43, 9.52, 23.815], [6.013, 7.795, 15.224], [1.806, 9.516, 22.348], [0.396, 7.764, 21.87], [2.922, 0.768, 22.061], [3.239, 9.513, 23.873], [9.578, 6.166, 19.963], [0.22, 0.634, 19.721], [5.62, 4.355, 19.713], [3.385, 7.889, 12.829], [8.488, 6.023, 23.885], [9.642, 0.769, 23.455], [5.649, 0.776, 21.873], [1.802, 2.516, 22.361], [1.5, 4.405, 18.114], [5.678, 9.516, 23.819], [3.898, 3.846, 18.845], [7.054, 6.018, 22.357], [2.512, 2.562, 18.113], [8.17, 4.269, 22.078], [1.385, 1.651, 13.585], [3.24, 6.018, 23.883], [5.501, 7.791, 19.702], [7.057, 9.52, 22.356], [1.188, 2.546, 20.062], [9.156, 4.18, 18.569], [4.965, 4.171, 15.933], [4.36, 9.509, 19.972], [4.387, 7.763, 23.447], [1.802, 6.013, 22.36], [8.491, 9.519, 23.884], [3.009, 6.021, 18.442], [0.428, 6.02, 23.831], [7.054, 2.519, 22.363], [1.577, 9.533, 20.207], [6.77, 3.415, 12.598], [6.916, 9.599, 20.183], [8.258, 6.334, 16.368], [6.898, 5.989, 20.205], [3.723, 5.649, 16.551], [3.503, 2.571, 16.357], [1.025, 7.854, 15.371], [8.49, 2.518, 23.891], [5.678, 6.017, 23.824], [0.43, 2.515, 23.834], [2.918, 4.264, 22.075], [9.732, 7.862, 15.922], [10.4, 2.753, 13.786], [8.101, 6.894, 12.03], [3.491, 7.948, 15.14], [2.925, 2.583, 12.108], [8.278, 2.637, 17.084], [5.223, 9.193, 11.522], [4.544, 4.055, 13.955], [9.562, 7.754, 17.974], [4.852, 0.884, 16.46], [8.286, 7.428, 14.173], [6.112, 2.508, 16.17], [9.097, 0.979, 18.579], [4.01, 1.13, 18.601], [6.45, 0.283, 17.853], [9.571, 9.402, 19.856], [7.238, 9.825, 14.076], [6.531, 0.788, 12.157], [10.172, 3.323, 11.227], [6.386, 6.01, 12.542], [7.001, 7.815, 18.344], [1.736, 7.741, 18.289]]}, "structure_after_r2SCAN": {"cell_angstrom": [10.5, 10.5, 29.0], "elements": "Si Si O O O O O Si O O Si O O O Si O O O Si O O Si Si O O O O Si O O O O Si O Si O Si O Si O O O O O Si O Si Si Si O O Si Si O O O O O O Si O O O O O Si O Si Si O Si O O O O Hf O Hf Hf Hf O O O O O O Hf Hf Hf O O O Hf Hf Hf O O O O O Hf O O O O Hf Hf O O Hf O Hf O O O Hf Hf O O O Hf Hf O O Hf O Hf Hf O Hf O Hf O O O O O O O O O O O O Zr Zr Zr Pr Pr Pr O O O Zr O O O O O O Pr O O O O O", "tags": "0001110101000000110010010001101100011110110111111000000001011011000101102221221221121121121221121121222211112222121212121211112221221111111122221111111111111111111111", "positions_angstrom": [[7.484, 8.54, 6.073], [7.099, 0.85, 6.062], [1.597, 6.34, 5.731], [1.194, 4.367, 12.849], [4.573, 4.492, 11.497], [8.54, 9.155, 11.643], [4.735, 9.194, 8.74], [7.257, 6.955, 15.091], [6.748, 2.186, 5.195], [10.238, 0.692, 10.996], [2.865, 2.581, 6.198], [6.34, 3.605, 7.306], [8.898, 7.745, 6.12], [1.711, 3.65, 5.761], [1.023, 4.974, 6.372], [5.766, 0.5, 6.961], [10.064, 3.138, 15.53], [8.624, 1.774, 13.224], [5.43, 6.338, 5.836], [4.28, 2.982, 5.558], [4.227, 1.147, 10.922], [6.027, 9.98, 8.212], [9.657, 0.68, 7.892], [8.132, 2.236, 10.56], [5.428, 6.012, 7.452], [2.886, 7.628, 7.688], [1.308, 4.886, 7.974], [5.676, 4.678, 12.73], [8.716, 6.777, 10.136], [9.919, 5.189, 6.18], [6.462, 0.242, 9.569], [5.488, 0.408, 14.587], [6.574, 5.019, 8.088], [10.076, 2.051, 8.686], [5.82, 3.424, 5.765], [1.951, 3.197, 10.11], [5.527, 0.262, 10.914], [4.566, 6.907, 10.512], [0.198, 4.886, 11.69], [6.456, 7.503, 5.407], [2.842, 8.756, 10.204], [0.668, 5.876, 10.5], [7.07, 8.876, 7.621], [9.426, 5.574, 12.451], [4.714, 5.373, 10.124], [6.246, 5.001, 9.655], [7.546, 2.183, 12.072], [3.968, 8.215, 11.291], [9.636, 9.714, 10.544], [3.097, 2.569, 7.797], [2.08, 8.963, 5.601], [1.762, 10.338, 6.432], [2.645, 7.499, 6.083], [8.332, 1.097, 7.081], [2.472, 10.2, 7.876], [7.482, 9.965, 5.261], [10.321, 6.966, 8.131], [0.178, 8.468, 10.366], [4.007, 6.961, 5.394], [10.271, 7.019, 9.736], [4.328, 8.279, 17.897], [2.395, 1.121, 5.677], [9.246, 10.052, 8.987], [3.663, 4.842, 9.061], [0.201, 0.15, 6.761], [9.241, 6.435, 7.01], [7.943, 5.784, 7.701], [9.739, 2.108, 10.292], [3.154, 8.936, 8.609], [6.617, 5.498, 14.976], [2.429, 3.833, 8.734], [5.884, 4.93, 5.109], [5.777, 4.758, 21.607], [5.78, 8.258, 21.6], [8.305, 1.264, 21.801], [0.448, 8.254, 19.466], [8.302, 8.262, 21.798], [4.521, 1.258, 23.184], [5.782, 1.127, 19.469], [9.77, 4.76, 23.196], [3.051, 8.255, 21.791], [4.526, 6.514, 19.654], [6.73, 5.158, 17.734], [0.53, 1.271, 21.603], [3.526, 10.322, 16.376], [1.779, 6.486, 19.942], [4.522, 4.756, 23.19], [8.321, 9.994, 18.039], [3.069, 9.971, 18.273], [5.811, 3.01, 23.564], [6.615, 2.988, 19.857], [0.526, 4.758, 21.613], [9.771, 8.261, 23.185], [8.301, 6.505, 18.293], [0.448, 4.928, 19.474], [3.371, 3.004, 23.619], [8.792, 9.929, 15.944], [1.609, 1.168, 17.921], [0.562, 10.013, 23.547], [6.169, 8.137, 15.092], [1.939, 10.009, 22.08], [0.529, 8.257, 21.602], [3.055, 1.261, 21.794], [3.372, 10.006, 23.605], [9.748, 6.642, 19.753], [0.341, 1.121, 19.452], [5.753, 4.834, 19.441], [3.451, 7.974, 12.774], [8.621, 6.516, 23.618], [9.774, 1.262, 23.188], [5.782, 1.268, 21.605], [1.935, 3.008, 22.093], [1.678, 4.872, 17.874], [5.81, 10.009, 23.552], [4.166, 4.358, 18.297], [7.187, 6.51, 22.089], [2.645, 3.001, 17.805], [8.302, 4.761, 21.81], [1.46, 1.666, 13.505], [3.372, 6.511, 23.616], [5.649, 8.271, 19.439], [7.189, 10.013, 22.088], [1.35, 3.022, 19.82], [9.326, 4.643, 18.364], [5.038, 4.584, 15.887], [4.512, 9.988, 19.727], [4.52, 8.255, 23.179], [1.934, 6.505, 22.092], [8.624, 10.012, 23.616], [3.149, 6.512, 18.172], [0.561, 6.513, 23.564], [7.187, 3.012, 22.095], [1.707, 10.032, 19.954], [6.789, 3.518, 12.522], [7.059, 10.066, 19.933], [8.451, 6.69, 16.215], [7.029, 6.469, 19.967], [3.81, 6.194, 16.268], [3.551, 2.933, 16.066], [1.197, 8.226, 15.215], [8.623, 3.011, 23.623], [5.81, 6.51, 23.556], [0.563, 3.008, 23.566], [3.051, 4.757, 21.807], [9.901, 8.217, 15.687], [10.478, 2.78, 13.694], [8.12, 6.983, 11.966], [3.626, 8.326, 15.013], [2.984, 2.658, 12.061], [8.342, 3.116, 16.942], [5.282, 9.237, 11.46], [4.652, 4.281, 13.924], [9.731, 8.197, 17.737], [4.984, 1.284, 16.192], [8.391, 7.668, 14.011], [6.183, 2.945, 16.114], [9.202, 1.443, 18.332], [4.129, 1.627, 18.395], [6.582, 0.69, 17.606], [9.717, 9.875, 19.576], [7.396, 10.003, 13.88], [6.552, 0.89, 12.064], [10.164, 3.379, 11.222], [6.401, 6.108, 12.452], [7.16, 8.271, 18.104], [1.893, 8.232, 18.042]]}, "notes_on_the_results": {"known_limit": "Where our DFT code holds a lanthanide's 4f shell in the core, it uses pslibrary's PAW files with an added f projector. That projector was set by agreement with VASP, so a repeat in VASP isn't wholly independent. "}, "run_times": ["melt and quench of 2 cells with the learned potential PET-MAD, 64 runs (166 atoms): 2,256 to 5,454 s each on 4 vCPUs (AMD EPYC, Intel Xeon).", "r²SCAN relaxation in our DFT code, 128 runs (166 atoms): 138 to 1,035 s each on 16 vCPUs (AMD EPYC, Intel Xeon).", "HSE06 single point in our DFT code, 4 runs (166 atoms): 427 to 1,024 s each on 16 vCPUs (AMD EPYC, Intel Xeon)."]}